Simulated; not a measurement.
{"formula": "AgCu3F9", "space_group": "P2_1/m", "property": "relaxed structure and formation energy", "method": {"name": "r²SCAN", "program": "dft", "known_error": "On oxides and halides in our tests, it missed measured formation enthalpies by 0.07 eV per atom and volumes by 1% on average. Its competing phases and elements may have used any of our builds. Put on one zero, their energies agreed within 0.13 meV per atom in nine of ten, but about one magnetic run in fifty ended in another state."}, "notes": ["The hull is built from a list of measured and predicted phases of these elements, in the same method. Most of those were relaxed by a learned potential and then loosely by DFT, which in a few left the potential's cell as it was.", "In our tests the cohesive energies of 22 transition metals missed by 0.4 eV per atom on average, and a compound carries its elements' errors in proportion.", "The states at the Fermi level are averaged over about 0.1 eV.", "A label such as Cu1 counts that element's sites, in the structure's order.", "The formation energy is relative to fcc Ag, fcc Cu and F₂ molecules.", "Our list of phases has no other structure of this formula, so none was compared.", "A non-collinear magnetic order, of which none was calculated, may be lower.", "Without a U, r²SCAN can turn an insulating oxide or halide with moments into a metal.", "r²SCAN can give a metal moments that are too large, or that the real one lacks, and can choose the wrong order."], "caution": "Some of these results are doubtful; see the notes after them.", "structure": {"cell": {"a": 5.288, "b": 7.487, "c": 7.912, "beta": 94.61}, "sites": [["Ag", "2e", 0.0322, 0.25, 0.4247], ["Cu", "2a", 0, 0, 0], ["Cu", "4f", 0.4661, 0.003, 0.6882], ["F", "2e", 0.0888, 0.25, 0.9907], ["F", "2e", 0.359, 0.25, 0.6618], ["F", "2e", 0.4408, 0.25, 0.3053], ["F", "4f", 0.1601, 0.5482, 0.7956], ["F", "4f", 0.2704, 0.5439, 0.4719], ["F", "4f", 0.3133, 0.5504, 0.1235]], "relaxed_in": "r²SCAN", "before_relaxation": {"source": "a calculated one from the Alexandria database", "space_group": "P2_1/m", "cell": {"a": 5.368, "b": 7.53, "c": 8.113, "beta": 94.5}, "sites": [["Ag", "2e", 0.0333, 0.25, 0.4255], ["Cu", "2a", 0, 0, 0], ["Cu", "4f", 0.4663, 0.0035, 0.6894], ["F", "2e", 0.0864, 0.25, 0.9869], ["F", "2e", 0.3449, 0.25, 0.6599], ["F", "2e", 0.4221, 0.25, 0.3071], ["F", "4f", 0.1637, 0.5533, 0.7977], ["F", "4f", 0.2699, 0.549, 0.4734], ["F", "4f", 0.3093, 0.549, 0.1251]]}}, "values": {"formation_energy_eV_per_atom": -1.659, "energy_above_hull_meV_per_atom": 9, "cohesive_energy_eV_per_atom": 3.39, "band_gap_eV": 0.0, "states_at_fermi_level_per_eV_per_atom": 0.17, "unenhanced_sommerfeld_coefficient_mJ_per_K2_per_mol_of_atoms": 0.41, "density_g_per_cm3": 4.99, "volume_Å3_per_atom": 12.01, "magnetic_order": "ferrimagnetic", "kind_of_order_is_decided_in_this_method": false, "net_moment_μB_per_formula_unit": 1.56, "dimensions_of_bonding": 3, "is_polar": false, "nearest_neighbours_Å": {"Cu–F": 1.85, "Ag–F": 2.41}, "neighbours": {"Ag": "8 F at 2.41 to 2.55 Å", "Cu1 and Cu2": "6 F at 1.85 to 1.98 Å [CuF₆ octahedron, angles 80 to 100°]", "F1 and F6": "2 Cu at 1.85 to 1.93 Å (148 to 151° apart)", "F2, F3 and F4": "2 Cu at 1.92 to 1.96 Å (141 to 151° apart) and 1 Ag at 2.43 to 2.46 Å", "F5": "2 Cu at 1.96 and 1.98 Å (100° apart) and 2 Ag at 2.41 and 2.55 Å"}, "shortest_distances_of_other_pairs_Å": {"Cu–Cu": 3.03, "Ag–Cu": 3.31, "Ag–Ag": 3.95}, "lowest_mixture_of_other_formulas": [{"formula": "CuF2", "space_group": "P2_1/c", "share_of_atoms": 0.385, "formation_energy_eV_per_atom": -1.833, "structure_is_from": "the Materials Project"}, {"formula": "CuF3", "space_group": "R-3c", "share_of_atoms": 0.308, "formation_energy_eV_per_atom": -1.662, "structure_is_from": "our own calculations"}, {"formula": "Ag3CuF8", "space_group": "R-3m", "share_of_atoms": 0.308, "formation_energy_eV_per_atom": -1.467, "structure_is_by_analogy": true}], "energy_above_that_mixture_meV_per_atom": 9}, "notes_on_the_results": {"notes": ["DFT reaches this structure both by itself and after a learned potential has taken the relaxation's first steps. No distortion of lower symmetry was looked for, except any that an order of spins or orbitals brings, so the crystal may be unstable against one.", "Through its 8 F, Ag shares edges with 2 Ag and 6 Cu, and corners with 4 Cu. Through its 6 F, Cu1 shares corners with 2 Ag and 6 Cu (Cu–F–Cu 141 to 151°). Through its 6 F, Cu2 shares edges with 3 Ag and 1 Cu, and corners with 1 Ag and 4 Cu (Cu–F–Cu 141 to 151°).", "The magnetic order is undecided, since the lowest states are too close to rank with confidence."]}, "run_times": {"relaxation_and_ground_state": ["The learned potential PET-MAD, first guess at the structure, which DFT may not use (26 atoms): 17 s on 4 vCPUs (Intel Xeon).", "r²SCAN single point, 68 runs: from 8 s (26 atoms, 90 k-points, light settings) to 89 s (26 atoms, 300 k-points, spin-polarised) on 16 vCPUs (AMD EPYC), summing to 38 min.", "r²SCAN relaxation, 5 runs (spin-polarised): from 26 s (26 atoms, 48 k-points, 5 steps) to 96 s (26 atoms, 126 k-points, 9 steps) on 16 vCPUs (AMD EPYC), summing to 5.4 min.", "r²SCAN single point with band energies (26 atoms, 300 k-points, bands at 217 k-points, spin-polarised): 93 s on 16 vCPUs (AMD EPYC).", "Together these used 12 vCPU-hours."]}}